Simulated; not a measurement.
{"formula": "Ag3GaAl6", "space_group": "P-3m1", "property": "optical response and colour of a metal", "method": {"name": "r²SCAN", "program": "dft", "known_error": "In our tests on 21 metals, its reflectance near 633 nm missed the measured one by 4 percentage points in the median, but by 19 to 28 in copper, TiN and AuAl₂, and in an earlier test by 38 in VN."}, "notes": ["The spectrum is that of independent particles, without local fields or spin–orbit coupling. The free electrons' damping isn't calculated, but taken as 0.1 eV. The transitions between bands are smeared by 0.1 eV, and their lifetimes, which would smooth peaks and dips, are left out.", "A reflectance is a flat surface's at normal incidence, and the colour is that of its mirror reflection in daylight. They and ε are means over polarisations. The film is free-standing and has that mean ε, and the sunlight is AM1.5G. The sphere is far smaller than the wavelength, and a value for a range is a mean over photon energy.", "r²SCAN puts the filled d bands of Ag too high, so any transitions from them begin too low, in a true metal by some tenths of an eV.", "The lowest plasmon is taken as the first energy at which ε₁ rises through zero with an ε₂ under 2, or under 5 if that zero is sharp. The strongest peak of energy loss can lie far higher. Over 8 eV ε₁ often grazes zero, so the plasmon can be many eV wide, and another zero could have counted. Its energy hasn't been tested against measurement."], "structure": {"cell": {"a": 2.917, "c": 22.348}, "sites": [["Ag", "1a", 0, 0, 0], ["Ag", "2c", 0, 0, 0.2966], ["Ga", "1b", 0, 0, 0.5], ["Al", "2d", "1/3", "2/3", 0.0985], ["Al", "2d", "1/3", "2/3", 0.3983], ["Al", "2d", "1/3", "2/3", 0.8021]], "relaxed_in": "r²SCAN", "starting_structure": "a calculated one from the Alexandria database"}, "values": {"unscreened_plasma_energy_of_free_electrons_eV": 7.68, "least_unscreened_plasma_energy_over_polarisations_eV": 6.32, "polarisation_of_plasmon_and_onset": "across c", "lowest_plasmon_eV": 13.03, "interband_onset_eV": null, "reflectance_percent": {"450 nm": 84, "550 nm": 82, "633 nm": 83, "650 nm": 83}, "permittivity_at_633_nm": {"ε1": -35, "ε2": 28}, "interband_ε2": {"0.5 eV": 145, "0.75 eV": 114, "1 eV": 87, "1.25 eV": 59, "1.5 eV": 39, "2 eV": 26, "3 eV": 9.4, "5 eV": 2.1}, "plasmonic_quality_−ε1/ε2_at_633_nm": 1.3, "colour_CIELAB": {"L*": 93, "a*": 0, "b*": -1, "C*": 1}, "sunlight_absorbed_by_an_opaque_piece_percent": 15, "daylight_through_a_10_nm_film_percent": 11, "width_of_hyperbolic_range_eV": 0.0, "absorption_of_a_small_sphere_in_water_um2_per_um3": {"400 to 700 nm": 5.3, "700 to 1350 nm": 1.3}, "mean_interband_ε2_from_800_to_2500_nm": 86}, "ground_state": {"method": "r²SCAN", "program": "dft", "energy_above_hull_meV_per_atom": 44, "magnetic_order": "none"}, "notes_on_the_results": {"notes": ["The free electrons' plasma energy is 7.68 eV (8.3 across c and 6.3 along c). The plasmon is given for light polarised across c, where the crystal conducts best. With the transitions between bands, the lowest plasmon lies at 13.03 eV, where that polarisation's ε₁ rises through zero and ε₂, with the free electrons' part, is 0.80.", "For light polarised across c, the ε₂ of the transitions between bands is already over 1 at 0.3 eV, the lowest energy that is looked at, so no onset is given. A clear window, in which it stays under 1 just above the plasmon, is looked for only where the plasmon lies under 5 eV.", "At 633 nm, depending on the polarisation, it reflects 85% across c and 79% along c, a contrast of 6 points.", "The absorption of a small sphere of it in water has no strong, clear peak between 0.5 and 5 eV, but rises to 89 μm² per μm³ by 5 eV. The sphere's plasmon needs ε₁ near −3.5 and a small ε₂."]}, "run_times": {"this_property": ["r²SCAN single point with independent-particle optics (10 atoms, 450 k-points, 96 bands, k·p interpolation between the k-points): 1.9 min on 4 vCPUs (AMD EPYC)."]}}